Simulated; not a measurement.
{"formula": "Ag2SnSe3", "space_group": "Imm2", "property": "point defect", "of": {"defect": "Tb on Ag's site"}, "method": {"name": "r²SCAN+rVV10 supercell at one k-point, searched from several starting structures in PBEsol, corrected for its size, and set against HSE06's band edges, with the 4f electrons of Tb held in the core, as many as Tb³⁺ has", "program": "VASP 6.6.1, with our DFT code for the band edges and the permittivity, and pydefect 0.10.1 for the correction", "known_error": "This sort of defect wasn't checked systematically, but donors' levels deeper than 0.1 eV were 0.4 eV from measured ones on average, and anion vacancies' 0.6 eV; any level at which the 4f shell of Tb gains or loses an electron is missing, and so is any charge that needs one; formation energies were 0.5 eV off for Schottky and Frenkel pairs, nearly all in halides, and a like calculation of neutral oxygen vacancies was 0.8 eV off; those tests had no host whose gap r²SCAN closes."}, "notes": ["Charges from +2 to 0 were calculated, in a supercell of 48 atoms whose images lie 10.4 Å apart. There, at one mean-value k-point, away from Γ, VASP relaxed ten defect structures with PBEsol, and then, with r²SCAN+rVV10, the best at each charge that the defect held. A relaxation stops, often at its first step in the second functional, once it is predicted to gain under 4 meV more in the first or 8 meV in the second, and that gain is counted. One that runs out of steps may have up to 50 meV left. The size correction (after Kumagai and Oba) uses a static permittivity of 10.0 to 13.0 by axis, from our DFT code's perturbation theory with r²SCAN. That functional gives this crystal next to no gap, so the permittivity is a rough one, from a coarse k-mesh that avoids the points of high symmetry, and with the response to a field in HSE06.", "The 4f electrons of Tb are held in the core, so any band edge, level or trapping that they would bring is left out.", "Only the nearest neighbours are listed, so longer bonds may be left out.", "The values leave out spin–orbit coupling.", "The remaining notes are on the crystal's structure and ground state.", "r²SCAN+rVV10 puts Cu's and Ag's filled d levels too high, so such a compound's gap is typically 0.6 to 1.1 eV too narrow, and can close."], "caution": "Some of these results are doubtful; see the notes after them.", "structure": {"cell": {"a": 4.216, "b": 12.638, "c": 6.156}, "sites": [["Ag", "4d", 0, 0.3357, 0], ["Sn", "2a", 0, 0, 0.0338], ["Se", "2b", 0, 0.5, 0.2707], ["Se", "4d", 0, 0.1679, 0.2512]], "relaxed_in": "r²SCAN+rVV10", "starting_structure": "a calculated one from the Open Quantum Materials Database"}, "values": {"host_band_gap_eV": 0.11, "stable_charges": null, "transition_levels": null, "formation_energy_with_fermi_level_at_valence_band_top_eV": {"+1": null}, "formation_energy_with_fermi_level_in_mid_gap_eV": null, "growth_for_these_energies": {"favours_the_defect": "most", "chemical_potentials_from_elements_at_0_K_eV": {"Tb": -5.29, "Ag": -0.1}, "in_equilibrium_with": ["the phases into which the crystal would decompose, in its place", "solid Ag₈SnSe₆ from the Materials Project", "solid Tb₈Se₁₅ from the Materials Project", "solid AgSnSe₂ from the Materials Project"]}}, "ground_state": {"method": "r²SCAN+rVV10", "program": "our DFT code", "energy_above_hull_meV_per_atom": 34, "magnetic_order": "none"}, "notes_on_the_results": {"notes": ["Aligned by the mean electrostatic potential, HSE06's valence-band top lies 0.35 eV below r²SCAN+rVV10's, and its conduction-band bottom 0.19 eV below r²SCAN+rVV10's, whose bands overlap by 0.05 eV with the supercell's settings. Since its bands meet or nearly do, r²SCAN+rVV10's edges needn't be the same states as HSE06's, so whatever rests on them is rough. Unless it is said below, a deep level stays put while those edges move, so its depth changes by that edge's shift.", "It isn't known whether the defect can turn negative.", "At a charge of +2, it has 4 Se at 2.73 to 2.80 Å, where Ag had 4 Se at 2.61 to 2.66 Å.", "At a charge of 0 it or the atoms near it can rearrange, but the best such structure that was found misses being stable by 0.34 eV where it comes nearest: it has 5 Se at 2.74 to 2.96 Å, where Ag had 4 Se at 2.61 to 2.66 Å, and lies 0.7 Å off the site, and one Se atom has moved 1.4 Å towards the defect's site.", "These energies put the crystal 34 meV per atom above its competing phases of other formulas, so it is taken as level with them, which narrows the chemical potentials' range or fixes them.", "These further numbers aren't settled. By r²SCAN+rVV10's own states, at +2, +1 and 0, (+1/0) lies 0.16 eV inside the valence band, and (+2/+1) lies 0.31 eV inside the conduction band. At a charge of +1 the search for a trapped electron found one that is bound by 0.10 eV, but only 21% of it lies on its leading atom.", "Whether a charge more negative than +1 is stable isn't known, since that turns on an energy that this method can't give.", "These numbers aren't settled, and are only for information. The charges that came out stable are +1 and 0. With the Fermi level at the valence-band top, the formation energy came out at 1.43 eV or less at a charge of +1 and 1.48 eV or less at 0. A bound isn't a run's energy, but that of the next charge with a weakly bound carrier added. In mid-gap the formation energy came out at 1.48 eV or less.", "With the Fermi level at the valence-band top, the formation energy is 1.56 eV at a charge of +2. By these runs that charge is never stable, and in a larger cell the defect may not keep it.", "The remaining notes are on the crystal's structure and ground state.", "Another structure of this formula, one built by analogy in space group Cc, lies 16 meV per atom below the crystal."]}, "run_times": {"this_property": ["Our DFT code, r²SCAN single point, 2 runs (6 atoms): 8 s (72 k-points) and 24 s (540 k-points) on 4 vCPUs (AMD EPYC).", "Our DFT code, r²SCAN single point with band energies, 2 runs (6 atoms, 320 k-points): 13 s (bands at 210 k-points) and 27 s (bands at 711 k-points) on 16 vCPUs (AMD EPYC).", "Our DFT code, r²SCAN single point with band energies, 3 runs (6 atoms): from 12 s (135 k-points, bands at 4 k-points) to 23 s (320 k-points, bands at 36 k-points) on 4 vCPUs (AMD EPYC), summing to 56 s.", "Our DFT code, HSE06 single point with band energies, 3 runs (6 atoms, 135 k-points): from 2.1 min (bands at 5 k-points) to 2.4 min (bands at 7 k-points) on 16 vCPUs (AMD EPYC), summing to 6.8 min.", "Our DFT code, HSE06 single point (6 atoms, 135 k-points): 65 s on 16 vCPUs (AMD EPYC).", "Our DFT code, r²SCAN DFPT permittivity and Born charges with their ground state, stopped by an error (6 atoms, 48 k-points): 80 s on 16 vCPUs (AMD EPYC).", "Our DFT code, HSE06 DFPT permittivity and Born charges with their ground state (6 atoms, 48 k-points): 24 min on 16 vCPUs (AMD EPYC).", "Our DFT code, r²SCAN DFPT Γ-point phonons with their ground state (6 atoms, 48 k-points): 8.5 min on 4 vCPUs (AMD EPYC).", "pydefect, finite-size charge corrections, 14 runs: 2 to 4 s each on 4 vCPUs, summing to 35 s.", "Its runs, timed or not, include those on the perfect crystal, and any on an element, but not those behind its hull of competing phases."]}}